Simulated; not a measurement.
{"fragment": "NbBr5", "formula": "NbBr5", "covered_by": "Br*, 10 in the cell, or 6.5 a nm²", "face": "NbSi₂(10-12)", "about": "Part of a network of reactions for the thermal atomic layer deposition of NbSi2 on itself. The slab was cut from the crystal at rev-vdW-DF2's lattice (a = 4.810, c = 6.607 Å), and is 7.6 Å thick, with its lowest 52% of atoms held and Si outermost. In rev-vdW-DF2 it had the lowest surface energy, by only 1 to 3%, of 24 endings of 6 low-index faces that aren't polar, each in its smallest cell, at chemical potentials midway between those of the film's equilibria with its two neighbouring solids. In rev-vdW-DF2's tests of this slab with Cl, CO and an adatom, a finer k-mesh than the energies' moved an energy of adsorption by up to 0.006 eV (0.5%), a wider cell (where the site was the same) by 0.01 eV (1.0%), and more held layers by 0.03 eV (2.5%), where the percentages are of those energies' mean size.", "method": "Plane-wave PAW DFT in our DFT code. rev-vdW-DF2 made the structures and vibrations, from starts that learned potentials proposed, and r²SCAN+rVV10, optB88-vdW and RPBE are single points on those structures. optB88-vdW is close kin to rev-vdW-DF2, so their agreement shows little. RPBE has no dispersion, so it binds large fragments too weakly, to the slab and to each other. A star marks what is adsorbed. Energies are electronic, with no zero-point energy unless they say so. PET-MAD ran with D3 dispersion. The slab is Nb27Si60, with its lowest 45 atoms held, in a cell of 1.53 nm² by 27.5 Å, with a dipole correction. Its k-mesh is 2×2 shifted for structures and 3×3 shifted for energies, which are extrapolated from a Gaussian smearing of 0.2 eV. Each energy had a search for lower electronic states. rev-vdW-DF2's also tested for a magnet, and the other methods have spin only where it found one. In a bond or a structure the slab's atoms are marked (s) and the layer's (l), and z is from the slab's highest atom under the layer alone. Atoms count as bonded within 1.22 times the sum of their covalent radii plus 0.1 Å, and hollows of different stacking aren't told apart. Wavenumbers are with the slab held still, so by the reduced mass the stretch of a bond to one of its atoms is too low, by up to about half where that atom is much the lighter. The layer is held still too, so the stretch of a heavy atom's bond to one of its light atoms can be several times too low. The layer's copies are spectators, and whatever the equation names is added to them. Every structure has that same count, which stay whole on the slab but are arranged anew, and its energy is taken against the layer alone, as its own search arranged it, which needn't be the lowest way. What is added can squeeze the spectators into the rest of a small cell, which can cost more than on a wide face at this coverage. Only a metal atom that is added, bare or in a complex, may bond to spectators, and not if one of its ligands is their like. Any other bond to one counts as another species, and so as another step. Whether such a layer would form, or last at a process's temperature, isn't tested here.", "the_layer_alone_in_rev-vdW-DF2": {"copies_by_their_bonds": {"Br to 1 Nb and 1 Si": 6, "Br to 1 Si": 3, "Br to 1 Nb and 2 Si": 1}, "it_rebuilds_the_face": "It moves atoms of the slab by up to about 1.2 Å."}, "known_errors": ["Against 9 binding energies of H, O and small molecules on Ru, Rh and Ir, derived from measurements, the mean absolute error was 0.33 eV (29% of the mean size) in rev-vdW-DF2, 0.49 (43%) in r²SCAN+rVV10, 0.33 (29%) in optB88-vdW and 0.29 (25%) in RPBE. In rev-vdW-DF2, all of them were too strong. RPBE's error is mostly that of NH₃ and two alkanes, which it binds too weakly or not at all. In rev-vdW-DF2, 7 differences between them of over 0.2 eV (0.61 on average) were 25% off, and 100% had the right sign. So rev-vdW-DF2 missed our pass mark (0.2 eV and 25%, with differences under 50% off and 85% right in sign). Trends between faces are barely tested. No measured case had a halogen, a precursor or a large ligand, or was on Mo or a compound.", "In all 26 whole reactions that were checked against tabulated enthalpies (of metal halides, carbonyls and RuO₄), all four methods put the way from the gaseous precursor to the film too far uphill, by a mean 1.6 to 1.9 eV a molecule (47% to 57% of the mean size). Their spread doesn't show this error, and how it's shared among the steps is unknown.", "That check is of clean faces. Among spectators only two values were checked, water's binding among O on Ru and CO's barrier to burning among O on Rh (with 0.44 of a layer, against the measured 0.5), and the mean absolute error was 0.18 eV (20% of the mean size) in rev-vdW-DF2, 0.33 (37%) in r²SCAN+rVV10, 0.18 (21%) in optB88-vdW and 0.27 (30%) in RPBE. These are too few for a pass.", "A lower arrangement may exist. A fragment that is no step's reactant has seldom had such a start.", "Of 161 random states and tops on covered faces, a search twice as long from another seed found one lower by over 0.1 eV for 29 (18%), by 1.12 eV at most, and only a higher one for 25. It found one for 1 of the 2 that had none.", "In 14 random cases with no spin in the narrower cells, VASP's r²SCAN+rVV10 gave the saddles' heights over their two ends within 0.008 eV of this program's on average (1.0% of their mean size), and 0.04 eV at worst."], "search": "The learned potential PET-MAD relaxed 112 starts, and then 80 changes to the lowest. The starts brought the free molecule down onto the layer or into a hole in it, or took its poses from the clean face, so a lower form may lie behind a barrier. Some were set aside, as it broke up (9 starts); one of the slab's atoms left its site (8 starts); it bonded to a spectator (7 starts); a spectator rose out of contact with the slab (3 starts). Another learned potential relaxed the lowest again. DFT relaxed 5 of the proposed structures.", "reaction": "NbBr5(g) → NbBr5*", "its_energy_eV": {"covered": {"rev-vdW-DF2": -0.55, "r²SCAN+rVV10": -0.6, "optB88-vdW": -0.76, "RPBE": 0.42, "range": "1.18 eV, 203% of their mean size (0.21 eV without RPBE)", "signs": "differ, but only by RPBE's"}, "clean": {"rev-vdW-DF2": -2.9, "r²SCAN+rVV10": -2.97, "optB88-vdW": -2.74, "RPBE": -1.08}}, "rise_from_the_clean_face_eV": {"rev-vdW-DF2": 2.34, "r²SCAN+rVV10": 2.37, "optB88-vdW": 1.97, "RPBE": 1.5, "range": "0.87 eV, 43% of their mean size (0.40 eV without RPBE)", "signs": "agree"}, "in_rev-vdW-DF2": {"bonded": "it lies clear of the slab", "bonded_on_the_clean_face": "Nb to 2 Nb and 5 Si; Br to 1 Nb (×2); Br to 1 Si (×2)", "bonds_to_the_slab_Å": "none, and the nearest contact is 4.60 Å", "own_bonds_Å": {"Nb1–Br2": 2.48, "Nb1–Br3": 2.5, "Nb1–Br4": 2.4, "Nb1–Br5": 2.49, "Nb1–Br6": 2.48}, "bader_charge_e": -0.12, "bader_charges_e": {"Nb1": 1.95, "Br2": -0.43, "Br3": -0.44, "Br4": -0.35, "Br5": -0.42, "Br6": -0.43}, "work_function_eV": {"the_layer_alone": 4.99, "with_it": 5.05}, "wavenumbers_cm-1": "7 12 16 20 25 27 35 65 84 92 104 110 125 175 216 275 279 311", "to_the_nearest_spectators_Å": ["Nb1–Br(l) 3.67", "Br6–Br(l) 3.68", "Br3–Br(l) 3.70"], "structure_Å": "Nb1 0.00 0.00 4.66; Br2 1.92 1.45 4.07; Br3 1.50 -1.96 4.28; Br4 -0.15 -0.08 7.05; Br5 -1.48 1.95 4.21; Br6 -1.82 -1.41 3.72; Br(l) 0.28 0.08 1.00; Br(l) -3.22 -3.41 0.97; Br(l) 3.64 -1.04 1.39"}, "notes": ["NbBr5* is bound differently on the clean face (Nb to 2 Nb and 5 Si; Br to 1 Nb (×2); Br to 1 Si (×2)), so the two faces' values are of unlike states."], "doubts": ["Some of these results are doubtful; see the notes after them."], "notes_on_the_results": {"doubts": ["NbBr5*, with the layer, moves an atom of the slab by about 1.22 Å, so it doesn't simply lie on the face as that was cut.", "In rev-vdW-DF2 1 of 5 starts of NbBr5* on the clean face didn't stay as they were. The lowest of those became NbBr3* + 2 Br*, 0.40 eV below the given state, which may be short-lived.", "On PET-MAD 44 of 112 starts of NbBr5* on the clean face broke up, so it may split as it lands. Its state is only the lowest that stayed whole."]}, "run_times": ["a search for a fragment's layers with the learned potential PET-MAD (109 atoms): 3,248 s on 16 vCPUs (AMD EPYC).", "anneals by molecular dynamics, and relaxations with a learned potential, and not DFT (97 atoms): 101 s on one shared H100.", "relaxations with a learned potential, and not DFT, 2 runs (97 to 103 atoms): 2 to 4 s each on one shared H100.", "rev-vdW-DF2 relaxation of a slab in our DFT code, 9 runs (97 to 103 atoms): 84 to 761 s each on 16 vCPUs (AMD EPYC, Intel Xeon).", "rev-vdW-DF2 single point on a slab in our DFT code, with a search for lower electronic states, 5 runs (97 to 103 atoms): 22 to 666 s each on 16 vCPUs (AMD EPYC, Intel Xeon).", "a search for a fragment's poses with the learned potential PET-MAD (93 atoms): 1,424 s on 16 vCPUs (Intel Xeon).", "a search for a fragment's poses among spectators with the learned potential PET-MAD (103 atoms): 1,296 s on 16 vCPUs (AMD EPYC).", "r²SCAN+rVV10 single point on a slab in our DFT code, with a search for lower electronic states, 4 runs (97 to 103 atoms): 143 to 439 s each on 16 vCPUs (AMD EPYC, Intel Xeon).", "optB88-vdW single point on a slab in our DFT code, with a search for lower electronic states, 4 runs (97 to 103 atoms): 45 to 262 s each on 16 vCPUs (AMD EPYC, Intel Xeon).", "RPBE single point on a slab in our DFT code, with a search for lower electronic states, 4 runs (97 to 103 atoms): 41 to 199 s each on 16 vCPUs (AMD EPYC, Intel Xeon).", "rev-vdW-DF2 force constants of an adsorbate by finite differences in our DFT code (103 atoms): 461 s on 16 vCPUs (AMD EPYC).", "rev-vdW-DF2 relaxation with a molecule's height held in our DFT code, with the learned potential PET-MAD choosing the steps (103 atoms): 427 s on 16 vCPUs (AMD EPYC).", "rev-vdW-DF2 single point on a slab in our DFT code, with a search for lower electronic states (103 atoms): 111 s on 32 vCPUs (AMD EPYC)."]}